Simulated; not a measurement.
{"formula": "La3PtO7", "space_group": "Cmcm", "property": "dielectric response", "method": {"name": "PBEsol+U (U = 2.5 eV on Pt) perturbation theory, at 0 K", "program": "dft", "known_error": "In our tests of PBEsol on magnetic insulators, nearly all with a U, the electronic permittivity was typically 17% above the measured one (17 crystals, whose mean errors ran from 5 to 40%), and the static one typically 15% off, mostly too high, and at worst by about 43% (19, many measured at room temperature), but no tested crystal had a moment on a 4d or 5d metal."}, "notes": ["HSE06, or a U, can also open a gap in a crystal that is really a metal, and an insulator's response then doesn't apply to it.", "The remaining notes are on the crystal's structure and ground state.", "Without a U, r²SCAN can turn an insulating oxide or halide with moments into a metal.", "The magnetic orders were compared without spin–orbit coupling, which is strong on Pt, and can change which is lowest.", "r²SCAN can give a metal moments that are too large, or that the real one lacks, and can choose the wrong order."], "caution": "Some of these results are doubtful; see the notes after them.", "values": {"static_permittivity": null, "electronic_permittivity": null, "ionic_permittivity": null, "refractive_index": null, "principal_refractive_indices": null, "birefringence": null, "reflectance_below_the_gap": null, "electronic_polarisability_Å3_per_formula_unit": null, "static_permittivity_tensor": null, "electronic_permittivity_tensor": null, "born_charges_e": null, "infrared_active_frequencies_cm-1": null, "permittivity_that_each_adds": null, "other_optical_frequencies_cm-1": null, "highest_polar_longitudinal_frequency_cm-1": null}, "structure": {"cell": {"a": 11.251, "b": 7.487, "c": 7.594}, "sites": [["La", "4a", 0, 0, 0], ["La", "8g", 0.2216, 0.3144, 0.25], ["Pt", "4b", 0, 0.5, 0], ["O", "4c", 0, 0.4078, 0.25], ["O", "8g", 0.1305, 0.0314, 0.25], ["O", "16h", 0.1253, 0.3164, 0.5422]], "relaxed_in": "r²SCAN", "starting_structure": "a calculated one from the Alexandria database"}, "ground_state": {"method": "r²SCAN", "program": "dft", "energy_above_hull_meV_per_atom": 27, "magnetic_order": "ferromagnetic"}, "notes_on_the_results": {"notes": ["No permittivity is given. In r²SCAN the gap is under 0.3 eV, so the crystal was relaxed again in PBEsol+U, with a U of 2.5 eV on Pt. These results are for that crystal, and the structure that is given is the one from which it began. The new cell is 2.5% smaller. In PBEsol+U the crystal has no gap, so it screens a steady field completely.", "The crystal has no gap in r²SCAN, and a separate run found one of 0.55 eV in HSE06. That gap is without spin–orbit coupling, which could narrow or close it.", "The remaining notes are on the crystal's structure and ground state.", "The ground state's Fermi level lies about 0.4 eV below a gap of about 1.2 eV, with 2 holes between them for every 22 atoms.", "Spin–orbit coupling takes the ground state's largest spin moment from 0.30 to 0.16 μB."]}, "run_times": {"this_property": ["PBEsol+U single point, 12 runs (22 atoms, spin-polarised): from 13 s (16 k-points, light settings) to 34 s (36 k-points) on 4 vCPUs (AMD EPYC), summing to 4.2 min.", "PBEsol+U single point (22 atoms, 300 k-points, spin-polarised): 24 s on 16 vCPUs (AMD EPYC).", "PBEsol+U search for the lowest filling of the orbitals, 2 runs (22 atoms, 8 k-points, spin-polarised, light settings): 16 to 18 s each on 4 vCPUs (AMD EPYC).", "PBEsol+U relaxation (22 atoms, 128 k-points, spin-polarised, 6 steps): 30 s on 16 vCPUs (AMD EPYC).", "PBEsol+U single point with band energies, 2 runs (22 atoms, 300 k-points, spin-polarised): 31 s (bands at 48 k-points) and 46 s (bands at 140 k-points) on 16 vCPUs (AMD EPYC).", "Together these used 54 vCPU-minutes."]}}